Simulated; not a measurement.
{"property": "adsorption energy", "adsorbate": "CO", "adsorbate_name": "carbon monoxide", "adsorbate_formula": "CO", "surface": "bare Rh(111)", "series": ["Adsorption of light diatomic gases on bare Rh(111), changing the molecule", "Adsorption of CO on the close-packed faces of bare metals, changing the metal"], "definition": "The energy of the slab with one adsorbate, less those of the relaxed clean slab and the free adsorbate, so that a negative one means binding. It has no zero-point, thermal or spin–orbit term.", "method": "Plane-wave PAW DFT, with a dipole correction and Gaussian smearing of 0.2 eV, extrapolated to none. r²SCAN+rVV10 relaxed the slabs at a cutoff of 570 eV with a shifted 2×2 mesh, and their energies are single points with a Γ-centred 3×3 mesh. rev-vdW-DF2, vdW-DF2 and RPBE each relaxed the lowest structure and its references again, with no search of its own (so a looser form may be lower in it) and with the slab scaled to its own lattice, at 510 eV (570 for vdW-DF2). The free adsorbate is in a box, at Γ with 0.01 eV of smearing. The DFT code's cutoffs are the middle of a smooth edge, and its single points have its search for lower electronic states. The slab's runs have no spin, though r²SCAN+rVV10 would lower the clean one's free energy at this smearing by 0.10 eV by making it magnetic, which is probably an artefact.", "slab": "The slab was cut from the bulk crystal, with 4 atomic layers. The lowest 2 are held at the bulk's places. Its cell has 64 Rh, and one adsorbate on one side, which is 1.01 per nm².", "search": "The learned potential PET-MAD with D3 and another learned potential proposed poses from 208 starts and 24 further moves. DFT took a few steps in 7 trials, and went on to relax 3. The search was for the whole molecule, and didn't look for its reactions, whose products may lie much lower. Starts were put in contact, so a barrier may lie between the gas and a structure here.", "known_errors": "Against 21 measured energies of atoms, CH₃, CO and NO on late transition metals, most at a higher coverage than ours, r²SCAN+rVV10 failed our check. It missed them by 0.55 eV on average (23% of their mean), always binding too strongly, and changes between like cases by 0.14 eV (38%). The other methods' errors in the energies were 20% in rev-vdW-DF2, 8% in vdW-DF2 and 8% in RPBE. For CO and NO alone r²SCAN+rVV10's error was 51%, and it put CO on another site on 4 of 5 metals where it is measured on top. Against the RPA on its own structures, on Cu, Ru, Mo and TiN, r²SCAN+rVV10 bound molecules more strongly by 0.42 eV on average (44%, in 38 cases), and atoms and radicals by 0.45 eV (12%, in 17). rev-vdW-DF2 did so by 21% and 13%. In 70 random cases, two searches that were at least as thorough as this one differed by over 0.05 eV in five (by up to 1.2 eV, or about 50%), and in a sixth only one of them found a minimum with the molecule whole. So a lower structure is missed in a few per cent or more. In 25 cases, 1.3 to 2 times the area moved the energy by 0.02 eV on average (1%), and 0.19 at most. On ten metallic faces two more held layers moved CO's and O's energies by 0.06 eV on average (2%), and by 0.13 at most.", "adsorption_energy_eV": {"r²SCAN+rVV10": -2.24, "rev-vdW-DF2": -2.08, "vdW-DF2": -1.32, "RPBE": -1.6}, "agreement": "The 4 functionals agree on the sign. They span 0.92 eV, or 41% of r²SCAN+rVV10's value.", "log10_of_the_desorption_rate_per_s": {"about": "Only an estimate, which takes the binding energy for the barrier. Its prefactor of 1e15 per second is assumed, and could be off by two or three powers of ten. Each 0.1 eV of error in the energy is about another, and r²SCAN+rVV10 mostly binds too strongly, so the true rate is probably higher, and may lie outside the range. A reaction may come first.", "150 °C": {"r²SCAN+rVV10": -12, "range_over_the_functionals": [-12, -1]}, "300 °C": {"r²SCAN+rVV10": -5, "range_over_the_functionals": [-5, 3]}}, "in_r²SCAN+rVV10": {"geometry": {"about": "A bond here is a distance within 0.4 Å of the sum of two covalent radii, or 0.3 Å with H.", "binding": "Its C is bonded to 3 Rh of the surface, in a hollow with an atom of the next layer beneath it.", "bonds_to_the_surface": {"adsorbate C to surface Rh": {"ang": [2.06, 2.07, 2.07], "bond_index_ICOBI": [0.49, 0.48, 0.48]}}, "height_of_its_lowest_C_over_the_outermost_Rh_ang": 1.39, "its_most_changed_bonds_free_and_adsorbed_ang": {"C–O": [[1.126, 1.182]]}, "largest_move_in_the_slab_but_for_H_ang": {"Rh": 0.08}, "shortest_distance_to_its_periodic_images_ang": 10.71}, "parts_of_the_energy_eV": {"straining_the_slab": 0.11, "straining_the_adsorbate": 0.17, "joining_the_two_in_those_shapes": -2.52}, "rVV10's_term_within_the_whole_eV": -0.18, "bader_charges_e": {"net_on_the_adsorbate's_atoms": -0.35, "at_its_closest_bonds_before_and_after": {"adsorbate C": [1.21, 0.77], "surface Rh": [-0.06, 0.05]}}, "dipole_of_the_free_adsorbate_debye": 0.18, "work_function_clean_and_covered_eV": [5.23, 5.59], "d_band_centre_of_the_clean_site_from_the_fermi_level_eV": {"Rh": -1.91}, "vibrations": {"about": "Harmonic and unscaled. The slab is fixed. Modes against the surface are rough, and those under 100 cm⁻¹ aren't listed.", "free_per_cm": [2196], "adsorbed_per_cm": [1776, 344, 292, 287, 155, 152], "change_of_zero_point_energy_on_adsorption_eV": 0.05}, "other_relaxed_structures": [{"binding": "Its C is bonded to 3 Rh of the surface, in a hollow with no atom of the next layer beneath it.", "closest_bonds": ["adsorbate C to surface Rh, 2.07 Å", "adsorbate C to surface Rh, 2.08 Å"], "energy_from_the_same_zero_eV": -2.19}, {"binding": "Its C is bonded to 1 Rh of the surface.", "closest_bonds": ["adsorbate C to surface Rh, 1.82 Å"], "energy_from_the_same_zero_eV": -2.17}], "structure": {"about": "In Å, from the slab's nearest atom, with z along the outward normal.", "cell_ang": [[10.714, 0.0, 0.0], [-5.357, 9.279, 0.0], [0.0, 0.0, 23.0]], "adsorbate": ["C -1.36 0.79 1.33", "O -1.37 0.80 2.51"], "nearest_atoms_of_the_slab": ["Rh 0.00 0.00 0.00", "Rh -1.38 2.37 0.00", "Rh -2.75 0.01 0.00", "Rh 1.33 2.36 -0.08", "Rh -1.37 -2.33 -0.08", "Rh -4.08 2.36 -0.08", "Rh -1.37 0.79 -2.22", "Rh 2.64 0.02 -0.08", "Rh 1.31 -2.30 -0.08", "Rh -0.04 4.66 -0.08"]}}, "as_the_other_functionals_relaxed_it": {"rev-vdW-DF2": {"lattice_longer_by_percent": 0.6, "bond_from_its_C_to_Rh_ang": 2.08}, "vdW-DF2": {"lattice_longer_by_percent": 4.3, "bond_from_its_C_to_Rh_ang": 2.13}, "RPBE": {"lattice_longer_by_percent": 1.7, "bond_from_its_C_to_Rh_ang": 2.08}}, "orbital_levels_from_the_vacuum_eV": {"about": "An empty level within 1.2 eV of the vacuum is left out.", "r²SCAN+rVV10": {"free_adsorbate": {"highest_filled": -9.43, "lowest_empty": -1.61}}}, "runs_below": "They are those on the slab with its adsorbate, and any that ran out of memory. The references' had like inputs, and are left out with their warnings. The first steps were stopped after six on purpose, which the DFT code can call a failure.", "run_times": ["relaxations with a learned potential, and not DFT (66 atoms): 17 s on one shared H100.", "search for poses with the learned potential PET-MAD-S 1.6.0 and D3 (66 atoms): 414 s on 16 vCPUs (AMD EPYC).", "r²SCAN+rVV10 first steps from several poses in the DFT code, 2 runs (66 atoms): 486 to 543 s each on 8 vCPUs (AMD EPYC).", "r²SCAN+rVV10 relaxation (66 atoms): 133 s on 8 vCPUs (AMD EPYC).", "r²SCAN+rVV10 forces at displaced structures, for vibrations, in the DFT code (66 atoms): 757 s on 8 vCPUs (AMD EPYC).", "r²SCAN+rVV10 single point, 3 runs (66 atoms): 377 to 780 s each on 8 vCPUs (AMD EPYC).", "rev-vdW-DF2 relaxation (66 atoms): 108 s on 8 vCPUs (AMD EPYC).", "rev-vdW-DF2 single point (66 atoms): 136 s on 8 vCPUs (AMD EPYC).", "vdW-DF2 relaxation (66 atoms): 151 s on 8 vCPUs (Intel Xeon).", "vdW-DF2 single point (66 atoms): 119 s on 8 vCPUs (AMD EPYC).", "RPBE relaxation (66 atoms): 93 s on 8 vCPUs (Intel Xeon).", "RPBE single point (66 atoms): 94 s on 8 vCPUs (AMD EPYC)."]}